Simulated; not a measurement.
{"formula": "Mn2Pd4GaSb", "space_group": "R-3m", "property": "Bader charges", "method": {"name": "r²SCAN, with Bader's analysis of the density", "program": "our DFT code", "known_error": "In our tests on over 100 crystals, our DFT code's and VASP's mean charges of an element differed by 0.01 e in the median, and by about 0.3 e at most, in perchlorates, where our DFT code's match a calculation with all the electrons."}, "notes": ["A Bader charge is not an oxidation state: in a salt it's usually smaller, and in an alloy it also counts how the atoms share the space.", "Our own script averages the atoms' charges, and gives any maximum of the density on a bond between two like atoms of a non-metal or metalloid to those atoms.", "Electrons between the atoms, as in an electride, count as an atom's unless the density has a maximum there.", "The values leave out spin–orbit coupling.", "The remaining notes are on the crystal's structure and ground state.", "r²SCAN can give a metal moments that are too large, or that the real one lacks, and can choose the wrong order."], "structure": {"cell": {"a": 4.445, "c": 21.975}, "sites": [["Mn", "6c", 0, 0, 0.2513], ["Pd", "6c", 0, 0, 0.1178], ["Pd", "6c", 0, 0, 0.371], ["Ga", "3a", 0, 0, 0], ["Sb", "3b", 0, 0, 0.5]], "relaxed_in": "r²SCAN", "starting_structure": "a calculated one, made by putting other elements into a structure from the Materials Project or the Crystallography Open Database and relaxing it with the learned potential PET-OMat"}, "values": {"mean_charges_e": {"Mn": 0.91, "Pd": -0.62, "Ga": 0.49, "Sb": 0.16}, "mean_basin_volumes_Å3": {"Mn": 11.2, "Pd": 17.7, "Ga": 12.8, "Sb": 19.4}}, "ground_state": {"method": "r²SCAN", "program": "our DFT code", "energy_above_hull_meV_per_atom": 44, "magnetic_order": "ferromagnetic"}, "run_times": {"this_property": ["Our DFT code, r²SCAN single point with Bader charges (8 atoms, 864 k-points, spin-polarised): 30 s on 16 vCPUs (AMD EPYC)."]}}